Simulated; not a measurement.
{"material": "HfO2 with Sr on 3.12% of the cation sites and compensating vacancies on 1.56% of the O sites, as a (111) film at +2% biaxial strain", "series": ["Fluorite oxides with 1 Sr on cation sites and 1 anion vacancy, in a cell of 32 formula units, as a (111) film at +2% strain: the host changes", "HfO2 with 1 Sr on cation sites and 1 anion vacancy, in a cell of 32 formula units, as a (111) film: the strain changes", "HfO2 with 1 X on cation sites and 1 anion vacancy, in a cell of 32 formula units, as a (111) film at +2% strain: the element X changes", "HfO2 with n Sr on cation sites and n anion vacancies, in a cell of 32 formula units, as a (111) film at +2% strain: the number n changes"], "method": "Plane-wave PAW DFT in our DFT code, with static nuclei, in a neutral periodic cell of 32 formula units, Hf31SrO63. Structures were searched with the learned potential PET-MAD, which also proposed the steps, and relaxed on r²SCAN+rVV10's forces at the k-point (¼, ¼, ¼). Values in r²SCAN, PBEsol and LDA are each relaxed again in that functional, on its own lattice, and HSE06's are single points on the r²SCAN+rVV10 structures. Energies, gaps and charges are taken on four k-points that include Γ, after a search for lower electronic states, which also tries spin in the main method, and in the others if the gap is narrow. A gap is between the last filled and the first empty level there, a defect's included. The smooth cutoff is centred at 570 eV, or 510 eV in HSE06. The film is a bulk cell with no surfaces, whose plane is held at this strain from the same composition's stress-free polar phase (positive is tensile). It can stretch and shear out of that plane. The polar phase's long axis is a, its polar and spacer layers alternate along b, and its polar axis is c. Space groups are those of the pure oxides. The starting state was tested for a plateau by relaxing its atoms further, towards 0.001 eV/Å, and then its cell if they moved, and any fall of over 0.5 meV per formula unit was kept. The reversed states and any minimum on a route weren't tested so. The cations are in one fixed quasi-random arrangement. Coordinations are Hoppe's effective ones, with their weighted bond lengths. The dopants' and vacancies' sites aren't searched again in the reversed state, so it can differ in energy. Uniform reversal is a climbing elastic band on which the rows of anions along c are held in step, as is the ions' net shift along a and b. The atoms are otherwise free. A barrier is its top over the starting state. That top wasn't tested for a second unstable direction, so a lower way may lie beside it. The polarisation is half the charge that a reversal moves along c, by Berry phases. Those phases, and the images' and the reversed state's energies, are at (¼, ¼, ¼). The steepest slope is the field along c at which the band's own path would run downhill throughout. Nothing is relaxed in a field, so it only estimates the intrinsic coercive field. Real films switch by nuclei and moving walls, at lower fields. The free path holds no atoms, and its barrier depends on the cell's size. It was searched with PET-MAD, on which its way between the saddles rests. The other methods have only the saddle that is highest in the main one.", "known_errors": ["The checks against measurements give mean differences, for r²SCAN+rVV10 unless another method is named. Our marks were set beforehand. A value's is in brackets, and changes between compositions or stresses have to be within 50% of their size, with 80% going the right way.", "The polarisation by the tetragonal route, against spontaneous ones inferred from Y-doped HfO2 films: 12% off on 3 values (mark 20%). This met our marks.", "That polarisation, against √3 times the remanent one of (111) HfO2 films with Ce, Y or Zr: 2.1 times as large on 5 values (mark 20%); the changes are 46% off; 2 of 2 go the right way. This missed our marks. A remanent value counts only the part of a film that is polar and switches.", "The steepest slope of a uniform reversal's energy against its polarisation, on the route where it's least, against the coercive fields along c of (111) HfO2 films with Ce, Y or Zr: 7.7 times as large on 5 values (mark 50%). This missed our marks. Films switch by nuclei and moving walls.", "Barriers have no measured values. Other dopants weren't checked, nor the effects of vacancies or strain.", "VASP's r²SCAN+rVV10 differs by 4% on 22 barriers (of 74 meV per formula unit on average).", "In undoped crystals, on 24 barriers (of 106 meV per formula unit on average), the differences from the RPA are 5% for r²SCAN+rVV10, 7% for r²SCAN, 5% for PBEsol, 9% for LDA and 12% for HSE06.", "The free path is searched twice, the second time harder, and the lower sound one is kept. ", "Our DFT code warns that the Berry phases' mesh is coarse, but 2×2×4 k-points changed 15 polarisations by 0.3% at most.", "Another quasi-random arrangement of the dopants changed 48 uniform barriers by 11% on average, and 37 meV per formula unit at most."], "doubts": ["Some of these results are doubtful; see the notes after them."], "starting_state": {"r²SCAN+rVV10": {"a_b_c_A": [5.29, 5.065, 5.099], "angles_deg": [91.4, 91.4, 91.3], "volume_per_cation_site_A3": 34.13, "by_element": {"Sr": {"coordination": 6.3, "bond_A": 2.45, "bader_charge_e": 1.59}, "Hf": {"coordination": 6.6, "bond_A": 2.137, "bader_charge_e": 2.73}, "O": {"coordination": 3.3, "bond_A": 2.139, "bader_charge_e": -1.37}}, "mean_anion_shifts_from_fluorite_A": {"tetragonal_along_a": 0.356, "polar_along_c": 0.26, "antipolar_along_c": 0.265}, "mean_stress_in_the_plane_GPa": 6.6}, "gap_eV": {"r²SCAN+rVV10": 4.18, "HSE06": 5.3}}, "uniform_reversal": {"by the tetragonal structure": {"motion": "The threefold oxygens go back through their fluorite sites, and the same layers end polar.", "barrier_meV_per_formula_unit": {"r²SCAN+rVV10": 51.3, "r²SCAN": 49.5, "PBEsol": 46.4, "LDA": 45.4, "HSE06": 51.2}, "polarisation_uC_per_cm2": {"r²SCAN+rVV10": 44.0, "r²SCAN": 41.8, "PBEsol": 44.5, "LDA": 47.2}, "steepest_slope_as_a_field_there_and_back_MV_per_cm": {"r²SCAN+rVV10": [12.4, 8.7], "r²SCAN": [12.2, 7.6], "PBEsol": [12.3, 8.1], "LDA": [11.5, 9.4]}, "reversed_state's_energy_meV_per_formula_unit": {"r²SCAN+rVV10": 19.7, "r²SCAN": 18.0, "PBEsol": 16.5, "LDA": 17.5}, "r²SCAN+rVV10": {"tetragonal_minimum": "none, so the band may pass by other structures", "polarisation_normal_to_the_film_uC_per_cm2": 25.0, "anions'_mean_travel_against_the_cations_A": 0.49, "effective_charge_of_an_anion_over_that_travel_e": -1.94, "images": {"charge_switched_uC_per_cm2": [0.0, 5.4, 11.6, 18.2, 25.1, 31.1, 40.5, 49.0, 58.5, 67.3, 75.3, 82.0, 87.9], "energy_meV_per_formula_unit": [0.0, 6.5, 21.7, 38.0, 48.4, 51.1, 48.0, 45.9, 46.9, 45.6, 36.8, 24.8, 19.7], "largest_force_left_eV_per_A": 0.05}}, "top": {"r²SCAN+rVV10": {"a_b_c_A": [5.223, 5.092, 5.087], "angles_deg": [91.3, 92.3, 91.8], "volume_per_cation_site_A3": 33.78, "by_element": {"Sr": {"coordination": 6.7, "bond_A": 2.443, "bader_charge_e": 1.59}, "Hf": {"coordination": 6.3, "bond_A": 2.125, "bader_charge_e": 2.73}, "O": {"coordination": 3.2, "bond_A": 2.129, "bader_charge_e": -1.37}}, "mean_anion_shifts_from_fluorite_A": {"tetragonal_along_a": 0.295, "polar_along_c": 0.08, "antipolar_along_c": 0.06}, "mean_stress_in_the_plane_GPa": 2.9}, "gap_eV": {"r²SCAN+rVV10": 4.57, "HSE06": 5.73}}}, "with the layers changing roles": {"motion": "The spacer layers turn polar as the polar ones turn into spacers. Halfway is the Pbcn structure, or the tetragonal one where the antipolar shift vanishes.", "barrier_meV_per_formula_unit": {"r²SCAN+rVV10": 68.6, "r²SCAN": 44.7, "PBEsol": 65.0, "LDA": 77.2, "HSE06": 38.3}, "HSE06_along_the_band": {"about": "The r²SCAN+rVV10 top is image 8, where the start is 0. HSE06 was run on each inner image whose r²SCAN+rVV10 energy over the start is positive and exceeds 80% of HSE06's at that top, and its highest counts as its top. Its own path wasn't relaxed.", "energy_by_image_meV_per_formula_unit": {"2": 18.9, "3": 28.6, "4": 29.8, "5": 26.7, "6": 33.2, "7": 33.3, "8": 35.2, "9": 38.3, "10": 28.0}}, "another_way": "In r²SCAN+rVV10 this band keeps an antipolar shift halfway, as the Pbcn structure does. A second band to the same state, begun by the tetragonal structure, has a barrier of 58.3 meV per formula unit. So this route's other values aren't for the lowest way to that state.", "polarisation_uC_per_cm2": {"r²SCAN+rVV10": 45.2, "r²SCAN": 42.8, "PBEsol": 45.6, "LDA": 48.4}, "steepest_slope_as_a_field_there_and_back_MV_per_cm": {"r²SCAN+rVV10": [13.1, 12.9], "r²SCAN": [10.4, 9.3], "PBEsol": [12.6, 12.9], "LDA": [12.4, 12.4]}, "reversed_state's_energy_meV_per_formula_unit": {"r²SCAN+rVV10": 12.1, "r²SCAN": 11.2, "PBEsol": 11.7, "LDA": 13.1}, "antipolar_shift_near_halfway_A": {"r²SCAN+rVV10": 0.32, "r²SCAN": 0.35, "PBEsol": 0.33, "LDA": 0.2}, "r²SCAN+rVV10": {"polarisation_normal_to_the_film_uC_per_cm2": 25.7, "anions'_mean_travel_against_the_cations_A": 0.505, "effective_charge_of_an_anion_over_that_travel_e": -1.94, "images": {"charge_switched_uC_per_cm2": [0.0, 6.9, 15.1, 23.7, 32.1, 42.3, 55.0, 55.1, 57.2, 66.9, 75.6, 83.4, 90.5], "energy_meV_per_formula_unit": [0.0, 9.7, 32.1, 51.0, 60.8, 64.6, 68.4, 68.4, 68.6, 61.0, 41.3, 20.9, 12.1], "largest_force_left_eV_per_A": 0.03}}, "top": {"r²SCAN+rVV10": {"a_b_c_A": [5.476, 5.025, 5.169], "angles_deg": [91.1, 88.6, 89.6], "volume_per_cation_site_A3": 35.54, "by_element": {"Sr": {"coordination": 5.9, "bond_A": 2.426, "bader_charge_e": 1.6}, "Hf": {"coordination": 5.8, "bond_A": 2.09, "bader_charge_e": 2.73}, "O": {"coordination": 2.9, "bond_A": 2.094, "bader_charge_e": -1.37}}, "mean_anion_shifts_from_fluorite_A": {"tetragonal_along_a": 0.464, "polar_along_c": -0.064, "antipolar_along_c": 0.306}, "mean_stress_in_the_plane_GPa": 2.2}, "gap_eV": {"r²SCAN+rVV10": 4.29, "HSE06": 5.43}}}, "across the cation planes": {"motion": "The threefold oxygens go on through a plane of cations, by the Pbcm structure. That moves charge the opposite way to the other two routes.", "barrier_meV_per_formula_unit": {"r²SCAN+rVV10": 168.2, "r²SCAN": 178.0, "PBEsol": 165.5, "LDA": 166.2, "HSE06": 192.6}, "polarisation_uC_per_cm2": {"r²SCAN+rVV10": 69.6, "r²SCAN": 71.4, "PBEsol": 69.4, "LDA": 68.5}, "steepest_slope_as_a_field_there_and_back_MV_per_cm": {"r²SCAN+rVV10": [19.7, 17.6], "r²SCAN": [19.9, 18.3], "PBEsol": [20.0, 17.9], "LDA": [21.7, 19.2]}, "reversed_state's_energy_meV_per_formula_unit": {"r²SCAN+rVV10": -0.4, "r²SCAN": -1.2, "PBEsol": -0.9, "LDA": -0.3}, "r²SCAN+rVV10": {"polarisation_normal_to_the_film_uC_per_cm2": 39.6, "anions'_mean_travel_against_the_cations_A": 0.739, "effective_charge_of_an_anion_over_that_travel_e": -2.04, "images": {"charge_switched_uC_per_cm2": [0.0, 6.9, 17.2, 30.7, 47.8, 67.8, 88.6, 107.0, 121.8, 132.2, 139.3], "energy_meV_per_formula_unit": [0.0, 8.4, 45.7, 100.2, 148.8, 167.6, 146.4, 94.4, 39.8, 7.9, -0.4], "largest_force_left_eV_per_A": 0.03}}, "top": {"r²SCAN+rVV10": {"a_b_c_A": [5.323, 5.005, 5.051], "angles_deg": [92.7, 91.6, 91.6], "volume_per_cation_site_A3": 33.57, "by_element": {"Sr": {"coordination": 6.7, "bond_A": 2.476, "bader_charge_e": 1.59}, "Hf": {"coordination": 6.1, "bond_A": 2.124, "bader_charge_e": 2.71}, "O": {"coordination": 3.1, "bond_A": 2.116, "bader_charge_e": -1.36}}, "mean_anion_shifts_from_fluorite_A": {"tetragonal_along_a": 0.348, "polar_along_c": 0.614, "antipolar_along_c": 0.611}, "mean_stress_in_the_plane_GPa": 6.9}, "gap_eV": {"r²SCAN+rVV10": 3.97, "HSE06": 5.05}}}}, "easiest_uniform_route": {"r²SCAN+rVV10": "by the tetragonal structure", "r²SCAN": "with the layers changing roles", "PBEsol": "by the tetragonal structure", "LDA": "by the tetragonal structure", "HSE06": "with the layers changing roles", "note": "r²SCAN+rVV10 counts the second band with the layers changing roles. The other methods have only the first bands."}, "lowest_free_path_found": {"search": "PET-MAD relaxed 14 paths, towards 3 reversed states. The one that was kept, by its r²SCAN+rVV10 top, began as the route across the cation planes, taken by single rows of oxygen. It has 9 high summits in PET-MAD, of which r²SCAN+rVV10 refined 1. No path began from the second, lower band with the layers changing roles, which might have led to a lower one.", "barrier_meV_per_formula_unit": {"r²SCAN+rVV10": 34.3, "r²SCAN": 32.1, "PBEsol": 27.2, "LDA": 30.9, "HSE06": 38.5}, "PET-MAD": {"deepest_well_on_the_way_under_both_polar_states_meV_per_formula_unit": 37}, "r²SCAN+rVV10": {"barrier_eV_per_cell": 1.1, "barrier_over_the_lowest_uniform_one": 0.67, "rows_of_oxygen_at_the_top": {"under a fifth of the way": 0, "on their way": 5, "over four fifths of the way": 3}}, "top": {"r²SCAN+rVV10": {"a_b_c_A": [5.314, 5.017, 5.098], "angles_deg": [92.0, 91.2, 91.5], "volume_per_cation_site_A3": 33.94, "by_element": {"Sr": {"coordination": 5.9, "bond_A": 2.43, "bader_charge_e": 1.6}, "Hf": {"coordination": 6.5, "bond_A": 2.129, "bader_charge_e": 2.72}, "O": {"coordination": 3.3, "bond_A": 2.129, "bader_charge_e": -1.36}}, "mean_anion_shifts_from_fluorite_A": {"tetragonal_along_a": 0.288, "polar_along_c": 0.745, "antipolar_along_c": 0.74}, "mean_stress_in_the_plane_GPa": 3.2}, "gap_eV": {"r²SCAN+rVV10": 4.5, "HSE06": 5.62}}}, "changes": {"from": "HfO2 with Sr on 3.12% of the cation sites and compensating vacancies on 1.56% of the O sites, as a (111) film at 0% biaxial strain", "the barrier to uniform reversal by the tetragonal structure, in meV per formula unit": {"r²SCAN+rVV10": -16.3, "r²SCAN": -17.3, "PBEsol": -16.2, "LDA": -19.3, "HSE06": -12.5, "methods_agree_on_the_sign": "yes"}, "the barrier to uniform reversal with the layers changing roles, in meV per formula unit": {"r²SCAN+rVV10": -23.7, "r²SCAN": -25.0, "PBEsol": -19.0, "HSE06": -23.1, "methods_agree_on_the_sign": "yes among these, but there is no value in LDA", "note": "The other case's record lists a doubt on this."}, "the barrier to uniform reversal across the cation planes, in meV per formula unit": {"r²SCAN+rVV10": 6.5, "r²SCAN": 5.0, "PBEsol": 3.7, "LDA": 7.3, "HSE06": 5.1, "methods_agree_on_the_sign": "yes"}, "the barrier on the lowest free path found, in meV per formula unit": {"r²SCAN+rVV10": -16.5, "r²SCAN": -17.6, "PBEsol": -19.5, "LDA": -19.8, "HSE06": -9.5, "methods_agree_on_the_sign": "yes"}, "the polarisation that reverses by the tetragonal structure, in μC/cm²": {"r²SCAN+rVV10": -5.3, "r²SCAN": -5.8, "PBEsol": -5.2, "LDA": -4.8, "methods_agree_on_the_sign": "yes"}, "the polarisation that reverses across the cation planes, in μC/cm²": {"r²SCAN+rVV10": 3.7, "r²SCAN": 4.3, "PBEsol": 3.7, "LDA": 3.1, "methods_agree_on_the_sign": "yes"}}, "r²SCAN+rVV10_structure_at_the_top_by_the_tetragonal_structure": {"cell_A": [[10.445, -0.065, -0.165], [-0.251, 10.18, -0.165], [-0.251, -0.065, 10.171]], "fractional_positions": {"Sr": "0.9919 0.9919 0.0069", "Hf": "0.0088 0.0126 0.5100; 0.9975 0.2489 0.2541; 0.9910 0.2624 0.7716; 0.0108 0.5094 0.0220; 0.0092 0.5047 0.5022; 0.9960 0.7525 0.2648; 0.0107 0.7369 0.7543; 0.2464 0.9992 0.2569; 0.2327 0.0024 0.7570; 0.2552 0.2334 0.0041; 0.2519 0.2514 0.5083; 0.2534 0.4993 0.2575; 0.2375 0.4953 0.7631; 0.2663 0.7402 0.0066; 0.2575 0.7548 0.5093; 0.4985 0.0021 0.0170; 0.4972 0.0145 0.5174; 0.4935 0.2518 0.2700; 0.5041 0.2601 0.7616; 0.5021 0.4972 0.0149; 0.5018 0.5119 0.5172; 0.5017 0.7518 0.2734; 0.5085 0.7519 0.7577; 0.7444 0.9949 0.2568; 0.7426 0.0145 0.7523; 0.7406 0.2417 0.0198; 0.7608 0.2414 0.5039; 0.7466 0.4887 0.2638; 0.7521 0.5036 0.7655; 0.7418 0.7402 0.0229; 0.7633 0.7459 0.5107", "O": "0.1494 0.1386 0.1476; 0.0980 0.1450 0.3918; 0.1508 0.1317 0.6312; 0.1099 0.1355 0.8750; 0.0936 0.3871 0.1504; 0.1590 0.3963 0.3999; 0.0862 0.3856 0.6442; 0.1529 0.3760 0.8962; 0.1578 0.6289 0.1367; 0.1042 0.6430 0.3927; 0.1514 0.6370 0.6421; 0.1069 0.6196 0.8867; 0.1045 0.8767 0.1723; 0.1668 0.9053 0.4196; 0.0838 0.8890 0.6533; 0.1575 0.8633 0.8903; 0.3960 0.1242 0.1364; 0.3519 0.1302 0.3859; 0.3968 0.1339 0.6349; 0.3502 0.0943 0.8955; 0.3456 0.3705 0.1459; 0.4046 0.3763 0.3976; 0.3423 0.3761 0.6501; 0.4060 0.3476 0.9051; 0.4056 0.6226 0.1415; 0.3546 0.6288 0.3888; 0.4001 0.6310 0.6369; 0.3545 0.5993 0.8952; 0.3499 0.8757 0.1419; 0.4067 0.8741 0.3963; 0.3443 0.8765 0.6520; 0.4262 0.8437 0.9078; 0.6396 0.1159 0.1371; 0.6007 0.1229 0.3860; 0.6444 0.1457 0.6357; 0.5948 0.1271 0.8868; 0.5955 0.3658 0.1429; 0.6534 0.3727 0.3955; 0.5895 0.4045 0.6579; 0.6561 0.3827 0.8979; 0.6491 0.6120 0.1428; 0.6048 0.6257 0.3928; 0.6545 0.6449 0.6446; 0.6038 0.6292 0.8927; 0.5977 0.8669 0.1435; 0.6596 0.8739 0.3977; 0.5888 0.9015 0.6568; 0.6986 0.8944 0.9056; 0.8772 0.1311 0.1437; 0.8529 0.1080 0.3909; 0.8979 0.1215 0.6371; 0.8452 0.1492 0.8777; 0.8464 0.3741 0.1431; 0.9050 0.3611 0.3980; 0.8317 0.3621 0.6524; 0.9040 0.4067 0.8849; 0.8987 0.6226 0.1372; 0.8540 0.6121 0.3913; 0.9025 0.6103 0.6372; 0.8619 0.6734 0.8838; 0.8464 0.8641 0.1502; 0.9107 0.8604 0.4053; 0.8419 0.8641 0.6659"}}, "notes_on_the_results": {"doubts": ["In PET-MAD the free path passes through a structure 37 meV per formula unit below both polar states. The barrier that is given counts from the start, and the climb out of that structure is larger."]}, "run_times": ["tighter r²SCAN+rVV10 relaxations of the phases in our DFT code, 6 runs (95 atoms): 91 to 209 s each on 8 vCPUs (AMD EPYC, Intel Xeon).", "one route's r²SCAN+rVV10 relaxations and elastic bands in our DFT code, with starts and steps from PET-MAD, 4 runs (95 atoms): 788 to 1,348 s each on 8 vCPUs (AMD EPYC, Intel Xeon).", "a search for paths with PET-MAD, and its r²SCAN+rVV10 saddles in our DFT code, 2 runs (95 atoms): 1,352 to 1,981 s each on 16 vCPUs (AMD EPYC, Intel Xeon).", "r²SCAN+rVV10 single points in our DFT code, with a search for lower electronic states and Bader charges (95 atoms): 2,413 s on 8 vCPUs (Intel Xeon).", "the phases, bands and saddle relaxed again in r²SCAN, in our DFT code, with steps from PET-MAD (95 atoms): 1,767 s on 8 vCPUs (AMD EPYC).", "tighter r²SCAN relaxations of the phases in our DFT code (95 atoms): 836 s on 8 vCPUs (Intel Xeon).", "r²SCAN single points in our DFT code, with a search for lower electronic states (95 atoms): 1,248 s on 8 vCPUs (AMD EPYC).", "the phases, bands and saddle relaxed again in PBEsol, in our DFT code, with steps from PET-MAD (95 atoms): 2,258 s on 8 vCPUs (Intel Xeon).", "tighter PBEsol relaxations of the phases in our DFT code (95 atoms): 1,002 s on 8 vCPUs (Intel Xeon).", "PBEsol single points in our DFT code, with a search for lower electronic states (95 atoms): 197 s on 8 vCPUs (AMD EPYC).", "the phases, bands and saddle relaxed again in LDA, in our DFT code, with steps from PET-MAD (95 atoms): 3,587 s on 8 vCPUs (Intel Xeon).", "tighter LDA relaxations of the phases in our DFT code (95 atoms): 283 s on 8 vCPUs (AMD EPYC).", "LDA single points in our DFT code, with a search for lower electronic states (95 atoms): 322 s on 8 vCPUs (AMD EPYC).", "HSE06 single points in our DFT code, with a search for lower electronic states (95 atoms): 5,059 s on 16 vCPUs (AMD EPYC).", "r²SCAN+rVV10 single points in our DFT code, with a search for lower electronic states and Berry phases (95 atoms): 2,049 s on 8 vCPUs (AMD EPYC).", "r²SCAN single points in our DFT code, with a search for lower electronic states and Berry phases (95 atoms): 2,388 s on 8 vCPUs (AMD EPYC).", "PBEsol single points in our DFT code, with a search for lower electronic states and Berry phases (95 atoms): 736 s on 8 vCPUs (AMD EPYC).", "LDA single points in our DFT code, with a search for lower electronic states and Berry phases (95 atoms): 761 s on 8 vCPUs (AMD EPYC).", "r²SCAN+rVV10 single points in our DFT code, with a search for lower electronic states (95 atoms): 260 s on 8 vCPUs (AMD EPYC).", "HSE06 single points in our DFT code, with a search for lower electronic states (95 atoms): 82 s on one H100."]}